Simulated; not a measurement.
{"formula": "FrPd2O3", "space_group": "R-3m", "property": "spin–orbit splittings at the band edges", "method": {"name": "r²SCAN with spin–orbit coupling", "program": "dft", "known_error": "In our tests on 11 semiconductors with no atom heavier than tellurium, r²SCAN's split-off energies were typically 5% under the measured ones (in Carrier and Wei, arXiv:cond-mat/0403409), while its gaps are usually too narrow, and its spin splittings have had only one test against measurement (Sakano et al., arXiv:1205.3005)."}, "notes": ["The bands, and so the gap, were made self-consistent with spin–orbit coupling, with no atom moved.", "The crystal has an inversion, which with time reversal keeps every level twofold, so no band's spins are split.", "Coordinates of k are in the reciprocal axes of the conventional cell.", "The remaining notes are on the crystal's structure and ground state.", "Nearly all the compounds of Fr from which the hull is built are copies of like elements' compounds, so a missing competing phase is likelier than usual.", "With spin–orbit coupling a gap in r²SCAN is usually too narrow, so it needn't be nearer the real one than the gap without."], "caution": "The crystal's structure or ground state is in some doubt; see the notes after the results.", "values": {"r²SCAN_gap_without_the_coupling_eV": 0.76, "r²SCAN_gap_with_the_coupling_eV": 0.65, "valence_top_at": "zone-boundary point k = (0, 0, 1.5)", "conduction_bottom_at": "near k = (0.03, 0.44, 0.06)", "valence_spin_splitting_meV": 0, "valence_spin_splitting_coefficient_α_eV_Å": 0, "conduction_spin_splitting_meV": 0, "conduction_spin_splitting_coefficient_α_eV_Å": 0}, "structure": {"cell": {"a": 6.242, "c": 20.628}, "sites": [["Fr", "6c", 0, 0, 0.1715], ["Pd", "3a", 0, 0, 0], ["Pd", "9e", 0.5, 0, 0], ["O", "18h", 0.1659, 0.8341, 0.7132]], "relaxed_in": "r²SCAN", "starting_structure": "a guess, made by putting other elements into another crystal's structure, with its cell estimated from like compounds, by learned potentials and a fit to DFT's volumes"}, "ground_state": {"method": "r²SCAN", "program": "dft", "energy_above_hull_meV_per_atom": 0, "magnetic_order": "none"}, "notes_on_the_results": {"notes": ["Without the coupling, neither edge is a threefold level that lies clear of the other bands, so no split-off energy is given.", "The remaining notes are on the crystal's structure and ground state.", "In our tests on compounds of Rh, Ir, Pd, Pt or Au with oxygen or a halogen, so narrow a gap in r²SCAN was typically 45 to 65% narrower than HSE06's, which may itself be too wide."]}, "run_times": {"this_property": ["r²SCAN+SOC single point with band energies (12 atoms, 108 k-points, with a search for the band edges over many further k-points): 5.3 min on 16 vCPUs (Intel Xeon)."]}}